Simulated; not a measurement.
{"formula": "NaYO2", "space_group": "C2/c", "property": "refractive index and optical absorption", "method": {"name": "r²SCAN by independent particles, moved to HSE06's gap, without excitons, local fields, phonons or spin–orbit coupling", "program": "dft", "known_error": "In our tests on 54 crystals with direct gaps over 1.2 eV, it missed the refractive index measured below the gap by 3% on average, while Abbe numbers were about a quarter too high, and absorption near the edge was often only half the measured."}, "notes": ["The remaining notes are on the crystal's structure and ground state.", "The gap in r²SCAN is typically 20 to 30% too narrow, by our tests."], "values": {"refractive_index_at_long_wavelengths": 1.81, "electronic_permittivity": 3.29, "refractive_index_at_589_nm": 1.84, "refractive_index_at_589_nm_by_polarisation": {"nearly perpendicular to the bc plane": 1.81, "along b": 1.85, "at 9° from c": 1.87}, "birefringence_at_long_wavelengths": 0.05, "birefringence_at_589_nm": 0.054, "abbe_number": 41, "onset_of_direct_absorption_at_1_per_μm_eV": 5.98, "onset_above_band_gap_eV": 0.02, "onset_of_direct_absorption_at_10_per_μm_eV": 6.33, "direct_absorption_at_589_nm_per_μm": 0, "efficiency_of_an_ideal_solar_cell_0.5_μm_thick_by_direct_absorption_percent": 0.0}, "structure": {"cell": {"a": 6.62, "b": 13.194, "c": 5.931, "beta": 122.95}, "sites": [["Na", "4e", 0, 0.0557, 0.25], ["Na", "4e", 0, 0.8196, 0.25], ["Y", "4e", 0, 0.3068, 0.25], ["Y", "4e", 0, 0.5673, 0.25], ["O", "8f", 0.2072, 0.4366, 0.2082], ["O", "8f", 0.2294, 0.3119, 0.7096]], "relaxed_in": "r²SCAN", "starting_structure": "a measured one from the Crystallography Open Database"}, "ground_state": {"method": "r²SCAN", "program": "dft", "energy_above_hull_meV_per_atom": 0, "magnetic_order": "none"}, "notes_on_the_results": {"notes": ["Every transition is moved up by 0.88 eV, which makes the least direct gap 5.96 eV, as in HSE06. That is also its band gap.", "The transition across r²SCAN's least direct gap, at Γ, is allowed: its Kane energy 2|p|²/m is 6.44 eV, as a mean over polarisations. That is summed over the 3 transitions within about 0.03 eV of the lowest.", "The polarisations' onsets lie close together: their spread, from where one reaches 1 per μm to where all do, is 0.02 eV.", "Up to 13 eV, the mean ε₂, smoothed, has peaks of 4.0 at 8.7 eV and 4.2 at 10.7 eV.", "The onsets share the error of HSE06's gap. In our tests on crystals other than halides to which it gave 4 to 6 eV, HSE06 missed 14 measured band gaps by 0.4 eV on average, nearly always too narrow, and 28 edges of absorption by as much, either way."]}, "run_times": {"this_property": ["HSE06 single point with band energies (16 atoms, 36 k-points, bands at 4 k-points): 16 s on 16 vCPUs (AMD EPYC).", "r²SCAN single point with independent-particle optics, 2 runs (16 atoms, 90 k-points): 18 s (1 k-point for the optics, 51 empty bands) and 7.2 min (68 empty bands) on 4 vCPUs (AMD EPYC).", "Together these used 34 vCPU-minutes."]}}